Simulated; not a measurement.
{"formula": "Ba3Ir", "space_group": "P6_3/mcm", "property": "orbital make-up of the electronic states", "method": {"name": "r²SCAN+rVV10, with Löwdin's projections of the states", "program": "our DFT code", "known_error": "In our tests on 61 crystals, our DFT code and VASP agreed within 0.05 eV on a centre and 1 point on a share nine times in ten, but another choice of orbitals often changes a share by 10 to 60% of itself, and typically moves a centre by 0.1 eV, or by 0.3 for an early metal's d and 0.7 for a metal's p."}, "notes": ["Our DFT code projects the states on free atoms' orbitals, made orthogonal by Löwdin's method, and our own script averages over energy, so counts and shares are approximate.", "A shell's centre is the mean energy of the middle 80% of its filled states, over all its element's atoms, and its marks are the means around their 10% and 90% points. Its count includes its share of the bonds, so a formally empty shell has one too.", "Energies are from the Fermi level, and states are counted down to −12 eV, or −17 for Ba 5p. A shell may have gaps between its marks, so its centre is a mean and needn't be a level. Weight in a distant band can pull a mark far out, and the centre too.", "Densities of states are of both spins, and are converged to about 5%, except beside narrow peaks and in dips. Those at the Fermi level are averaged over about 0.1 eV, so beside a steep edge they take in its tail.", "The rest of the states lies in shells that aren't named, such as most elements' outer s, or in no orbital, as between the atoms. Most metals' empty p shells aren't projected on, so their neighbours' counts and shares take in part of that weight.", "The empty d shell of Ba is projected on for the shares, and not for the counts.", "The d shell of Ba is wide enough to take in part of the neighbours' states, so its weight at the Fermi level can be too high.", "These states are calculated without spin–orbit coupling, which would split Ba 5p and Ir 5d."], "caution": "The crystal's structure or ground state is in some doubt; see the notes after the results.", "values": {"filled_shells": {"Ba 5p": {"electrons_per_atom": 6.0, "centre_eV": -13.97, "lower_mark_eV": -14.2, "upper_mark_eV": -13.8}, "Ir 5d": {"electrons_per_atom": 8.8, "centre_eV": -1.82, "lower_mark_eV": -2.3, "upper_mark_eV": -1.3}}, "states_at_the_fermi_level_per_eV_per_atom": 0.69, "mean_states_per_eV_per_atom_in_ranges_from_the_fermi_level": {"−1.5 to 0 eV": 0.62, "−0.3 to 0 eV": 0.73, "0 to 0.3 eV": 0.64, "0 to 1.5 eV": 1.07}, "shares_at_the_fermi_level_percent": {"Ba 5d": 68, "Ir 5d": 5, "the rest": 27}, "states_at_the_fermi_level_per_eV_per_atom_of_its_element": {"Ba 5d": 0.62, "Ir 5d": 0.15}}, "structure": {"cell": {"a": 7.732, "c": 7.557}, "sites": [["Ba", "6g", 0.3048, 0, 0.25], ["Ir", "2b", 0, 0, 0]], "relaxed_in": "r²SCAN+rVV10", "starting_structure": "a calculated one from the Alexandria database"}, "ground_state": {"method": "r²SCAN+rVV10", "program": "our DFT code", "energy_above_hull_meV_per_atom": 48, "magnetic_order": "ferromagnetic", "kind_of_order_is_decided_in_this_method": false}, "notes_on_the_results": {"notes": ["Within 1.5 eV of the Fermi level the density of states, per eV and atom and averaged over about 0.1 eV, is highest (2.42) at the upper end of that range. Within 1.5 eV of the Fermi level it is lowest (0.23) at −1.30 eV.", "The remaining notes are on the crystal's structure and ground state.", "The magnetic order is undecided, since no order with opposed spins was tried. DFT often gives a metal weak moments that the real one lacks, so this one's may not be real.", "The moments vanish in a run with spin–orbit coupling, so the magnetic order that is given may exist only without it."]}, "run_times": {"this_property": ["Our DFT code, r²SCAN+rVV10 single point with density of states, 8 runs (8 atoms, 900-point k-mesh for the density of states, spin-polarised): from 60 s (180 k-points) to 94 s (448 k-points) on 16 vCPUs (AMD EPYC), summing to 9.8 min.", "Of these, the runs added for the analysis of the shells (methods run: r²SCAN+rVV10) used 75 vCPU-minutes.", "Of these, the runs added for the analysis of the Fermi level (methods run: r²SCAN+rVV10) used 83 vCPU-minutes.", "A calculation may also rest on runs that weren't added for it."]}}